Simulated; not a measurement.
{"formula": "RbRhPuS3", "space_group": "P2_1/m", "property": "magnetic ground state among collinear orders", "method": {"name": "r²SCAN+rVV10", "program": "dft", "known_error": "On compounds of Ce, Yb and the actinides in our tests, it told rightly whether a magnet has a net moment or is an antiferromagnet in 29 of 41, and gave moments to 30 of 43 that have no magnetic order."}, "notes": ["The moments are spins alone, and a site's is that within a sphere whose radius is about 0.4 of its atom's shortest bond.", "A label such as S1 counts that element's sites, in the structure's order.", "The values with spin–orbit coupling rest on a further run, with no atom moved and the spins started along c. All the others leave it out. A small change in an actinide's spin doesn't show that the coupling matters little.", "A partly filled 5f shell has several states in r²SCAN, and a calculation can end in one that is up to 0.1 eV per atom above the lowest, with another gap and another ranking of the magnetic orders.", "The moments on plutonium are the spins alone, without the orbital moment, which opposes the spin and is usually as large or larger. The real moments on plutonium, and their order, may be quite different, or they may vanish. With five 5f electrons plutonium's real moment is about 1 μB at most, and with six it is zero, so a larger spin here doesn't mean a larger real moment.", "r²SCAN puts the filled 5f levels of plutonium too high and the empty ones too low, which can close a gap.", "r²SCAN+rVV10 can give a metal moments that are too large, or that the real one lacks, and can choose the wrong order."], "caution": "Some of these results are doubtful; see the notes after them.", "values": {"magnetic_order": "antiferromagnetic", "kind_of_order_is_decided_in_this_method": true, "net_moment_μB_per_formula_unit": 0.0, "site_moments_μB": {"Rh": [0.29, -0.29], "Pu": [4.38, -4.38], "S1": [0.11, -0.11], "S2": [0.1, -0.1], "S3": [0.09, -0.09]}, "with_spin_orbit": {"sizes_of_spin_moments_μB": {"Rh": 0.27, "Pu": 4.15}}, "without_it_on_the_same_k_points": {"sizes_of_spin_moments_μB": {"Rh": 0.28, "Pu": 4.38}}, "list_of_orders": [{"order": "spins opposed in all of the Rh–Rh pairs at 2.71 Å, none of the Pu–Pu pairs at 4.03 Å, none of the Pu–Rh pairs at 7.18 Å and all of the Pu–Pu pairs at 7.40 Å", "energy_meV_per_magnetic_atom": -3.0}, {"order": "spins opposed in none of the Pu–Pu pairs at 4.03 Å and all at 7.40 Å (0.1 μB on Rh)", "energy_meV_per_magnetic_atom": -0.3}, {"order": "parallel spins (0.1 μB on Rh)", "energy_meV_per_magnetic_atom": 0}, {"order": "the ground state's order (spins opposed in all of the Rh–Rh pairs at 2.71 Å, none of the Pu–Pu pairs at 4.03 Å, all of the Pu–Rh pairs at 7.18 Å and none of the Pu–Pu pairs at 7.40 Å)", "energy_meV_per_magnetic_atom": 4.2}]}, "structure": {"cell": {"a": 8.825, "b": 4.039, "c": 9.251, "beta": 107.95}, "sites": [["Rb", "2e", 0.2004, 0.25, 0.2409], ["Rh", "2e", 0.08, 0.25, 0.5905], ["Pu", "2e", 0.6762, 0.25, 0.1513], ["S", "2e", 0.1257, 0.25, 0.8604], ["S", "2e", 0.5382, 0.25, 0.8429], ["S", "2e", 0.8117, 0.25, 0.4592]], "relaxed_in": "r²SCAN+rVV10", "starting_structure": "a calculated one from the Alexandria database"}, "ground_state": {"method": "r²SCAN+rVV10", "program": "dft", "energy_above_hull_meV_per_atom": 120}, "notes_on_the_results": {"notes": ["By their coarse meshes of k-points, the list's energies can be several meV off.", "Spins are parallel out to 7.38 Å, and opposed in all of the Pu–Pu pairs at 7.46 Å and in none at 8.08 Å. The spins form (001) layers 2.7 to 6.1 Å apart, two up and two down.", "This is the lowest state found from ten collinear starts. The list's distances and energies, per Pu, are from rougher runs with fewer k-points, on the structure relaxed from parallel spins. With the two compared states relaxed and with the full k-points, this state lies 6.4 meV per Pu below parallel spins. The list leaves out further states, from +1.6 up."]}}